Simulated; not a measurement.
{"material": "amorphous HfAl₂O₅", "defect": "interstitial Cl", "method": "These results are calculated by density functional theory, in the hybrid HSE06 unless a key names another functional. The film is modelled by 6 periodic cells, with no surface, which were chosen from 8 for a low energy and a wide gap. First the learned potential PET-MAD-S 1.6 quenched them from the melt at about 70 K/ps, with springs to keep hot anions from pairing. r²SCAN then aged each by keeping whichever of over 100 local disturbances lowered it, and r²SCAN+rVV10 relaxed it to zero stress. Plain r²SCAN then relaxed its atoms once more. Each site is a random hollow of a cell. The film only relaxes about the defect, and isn't melted or annealed with it, so an impurity that was there during growth may be bonded otherwise. The search can move the defect by a bond or more, and to another place at each charge. Our plane-wave PAW DFT code relaxed each charge at fixed volume and spin, first in r²SCAN (500 eV) from distorted starts and from the neighbouring charges' structures, and then in HSE06 (450 eV) from the best of those, at the k-point (¼, ¼, ¼), with Γ too for the band edges. Spin–orbit coupling and zero-point motion are left out. Charged cells have Kumagai and Oba's correction, and vertical levels that of Gake et al., both in our own code, with the film's dielectric constants from perturbation theory in r²SCAN, at Γ in one to three of its cells.", "known_error": "In our tests, mostly on vacancies, H and main-group guests in oxides and nitrides, a site's thermodynamic level in HSE06 moved by 0.05 eV in VASP at the same structures (root mean square), by 0.2 in a cell four times as large, and by 0.2 with 60% more starts, which moved a mean of six sites by 0.1. Most hardly moved, and a few by 1 eV or more. Those starts moved HSE06's vertical levels by 0.4 eV, and formation energies in both HSE06 and r²SCAN by 0.2, apart from two sites in Si₃N₄. Where we compared them, HSE06's gaps of such cells lay from about 1.5 eV under measured ones (SiO₂ and AlN) to about 1 over (Nb₂O₅), so whether a level near an edge is in a real film's gap isn't settled.", "check_against_measurements": "In HSE06, eleven vertical levels in amorphous oxides were 0.9 eV from measured absorption, photoemission and detrapping energies (root mean square), which misses our bar of 0.6, though an absorption also has the attraction that these leave out. The error in a change was 1.2 eV, against 2.1 for predicting none. HSE06's thermodynamic levels in two silicate glasses failed against redox potentials in melts: under 80% of pairs were in order, and changes were worse than predicting none. A melt compensates each charge and these cells don't, and the errors follow the defect's charge, by about 1 eV for each unit.", "definitions": "A level is the Fermi level at which two relaxed charges are equal in energy, whatever barrier lies between them. A vertical level keeps the atoms of its first charge, and has no attraction between electron and hole. Each method's edges are its own highest filled and lowest empty levels of the same cell with nothing added. They can be tail states, and they and the film's own traps can lie on the miscoordinated atoms that a fast quench leaves. U is the level at which a charge gains an electron less that at which it loses one. It is given only at sites where every carrier is on or beside the defect, so its mean needn't be the difference of the mean levels. A carrier counts as spread if under about half of it lies in a sphere of 15 atoms' volume. So small a cell can't hold a shallow, hydrogen-like state. A state with no unpaired electron is spin-restricted. Each method has its own state of each charge, which is the lowest that it found, except that one with a spread carrier has to be 0.7 eV lower to count, and one with a carrier trapped elsewhere 0.5 eV. Charges that weren't tried can be lower, as the film itself can trap further carriers. A bond is any contact within 0.45 Å of the covalent radii's sum that no third atom bridges at over 80°. Formation energies have the Fermi level at the method's own valence edge, and exchange atoms with Cl₂ molecules. They leave out what the glass itself gained, where undoing the defect shows a gain. An atom's spin or share is that in its Voronoi cell.", "charges_tried": ["+1", "0", "−1"], "site": "5 of 6", "place_angstrom": [3.9, 11.35, 6.47], "the_host_cells_atoms_by_number_of_bonds_in_r2scan": {"Al": {"4": 15, "5": 12, "6": 1}, "Hf": {"5": 1, "6": 10, "7": 3}, "O": {"2": 6, "3": 56, "4": 8}}, "structure_before_relaxing_made_from_the_r2scan_host": {"lattice_angstrom": [[10.618, 0.159, -0.004], [0.159, 11.308, 0.23], [-0.005, 0.229, 10.898]], "positions_angstrom": {"Al1": [0.99, 9.96, 5.15], "Al2": [2.52, 11.26, 3.13], "Al3": [4.6, 9.72, 4.42], "Al4": [9.24, 10.96, 9.61], "Al5": [4.25, 2.27, 3.97], "Al6": [3.45, 5.4, 7.94], "Al7": [0.37, 10.29, 1.71], "Al8": [7.95, 9.86, 1.03], "Al9": [1.33, 5.86, 6.26], "Al10": [2.02, 4.98, 10.68], "Al11": [8.77, 0.58, 6.3], "Al12": [4.76, 6.37, 10.6], "Al13": [8.96, 1.45, 0.62], "Al14": [5.3, 5.09, 2.77], "Al15": [1.32, 0.73, 10.4], "Al16": [6.18, 1.04, 2.01], "Al17": [0.28, 8.64, 10.12], "Al18": [4.34, 3.21, 1.13], "Al19": [1.11, 1.17, 5.49], "Al20": [1.08, 3.37, 8.15], "Al21": [9.32, 8.65, 3.55], "Al22": [3.36, 9.65, 9.55], "Al23": [10.14, 5.83, 8.77], "Al24": [3.46, 7.29, 4.1], "Al25": [6.49, 0.38, 4.96], "Al26": [2.28, 7.64, 0.85], "Al27": [2.99, 8.5, 6.92], "Al28": [2.62, 1.19, 8.22], "Hf29": [7.99, 7.47, 10.2], "Hf30": [9.93, 8.75, 7.07], "Hf31": [6.82, 5.94, 7.63], "Hf32": [9.13, 1.92, 3.62], "Hf33": [6.51, 9.34, 7.4], "Hf34": [1.32, 2.82, 2.35], "Hf35": [6.52, 7.05, 4.59], "Hf36": [5.72, 0.67, 9.84], "Hf37": [5.57, 2.73, 7.17], "Hf38": [8.48, 2.88, 8.6], "Hf39": [5.12, 9.12, 1.51], "Hf40": [1.18, 5.87, 3.1], "Hf41": [9.1, 4.32, 5.71], "Hf42": [8.8, 5.41, 2.33], "O43": [9.84, 7.03, 2.91], "O44": [-0.4, 8.75, 5.03], "O45": [10.76, 5.18, 5.09], "O46": [4.16, 9.29, 8.01], "O47": [4.97, 4.94, 0.99], "O48": [6.89, 5.74, 3.03], "O49": [3.45, 5.52, 9.72], "O50": [10.42, 11.64, 10.9], "O51": [6.49, 10.65, 1.79], "O52": [8.18, 5.79, 0.59], "O53": [8.33, 10.14, 6.82], "O54": [2.52, 7.51, 2.63], "O55": [5.89, 7.5, 6.52], "O56": [1.64, 2.17, 9.41], "O57": [6.76, 1.24, 6.45], "O58": [10.59, 6.75, 7.27], "O59": [5.05, 4.78, 7.62], "O60": [10.23, 1.65, 1.87], "O61": [4.64, 5.96, 4.13], "O62": [2.31, 4.28, 3.22], "O63": [3.49, 8.68, 5.24], "O64": [6.07, 6.77, 9.51], "O65": [2.81, 6.82, 7.22], "O66": [4.97, 3.37, 2.82], "O67": [10.62, 11.42, 5.97], "O68": [7.7, 8.43, 4.06], "O69": [5.77, 10.23, 5.6], "O70": [8.99, 0.97, 8.14], "O71": [7.84, 5.96, 5.76], "O72": [7.95, 7.96, 8.06], "O73": [8.13, 0.37, 4.42], "O74": [9.1, 2.97, 10.39], "O75": [4.14, 7.57, 0.55], "O76": [10.39, 9.83, 8.73], "O77": [0.83, 8.78, 0.91], "O78": [2.26, -0.05, 4.84], "O79": [2.14, 8.4, 9.92], "O80": [8.38, 5.52, 8.87], "O81": [8.55, 3.84, 3.77], "O82": [9.14, 2.3, 5.74], "O83": [1.06, 10.2, 3.36], "O84": [5.16, 8.28, 3.45], "O85": [6.88, 8.38, 0.8], "O86": [0.81, 4.68, 9.48], "O87": [9.29, 9.92, 2.24], "O88": [1.63, 1.9, 6.98], "O89": [1.64, 6.0, 0.91], "O90": [4.33, 1.43, 8.38], "O91": [7.76, 1.75, 1.97], "O92": [5.18, 1.71, 0.68], "O93": [10.57, 4.48, 2.12], "O94": [4.48, 10.43, 10.74], "O95": [1.75, 0.12, 1.15], "O96": [4.0, 10.35, 2.89], "O97": [7.82, 0.41, 10.65], "O98": [10.08, 7.26, 9.83], "O99": [0.55, 2.11, 4.11], "O100": [2.31, 11.07, 9.36], "O101": [10.04, 3.94, 7.63], "O102": [2.12, 4.47, 7.22], "O103": [8.93, 9.39, 10.57], "O104": [7.35, 3.9, 7.08], "O105": [2.63, 3.32, 0.68], "O106": [5.53, 1.03, 3.66], "O107": [4.38, 2.61, 5.63], "O108": [2.01, 6.57, 4.81], "O109": [2.95, 1.66, 2.95], "O110": [6.58, 10.49, 9.0], "O111": [6.56, 2.34, 9.05], "O112": [1.36, 9.09, 6.71], "Cl113": [3.9, 11.35, 6.47]}}, "gap_in_hse06_ev": 5.74, "gap_in_r2scan_ev": 4.64, "levels": [{"charges": "+1/0", "above_valence_edge_in_hse06_ev": 2.36, "below_conduction_edge_in_hse06_ev": 3.38, "above_valence_edge_in_r2scan_ev": 1.31}, {"charges": "0/−1", "above_valence_edge_in_hse06_ev": 1.89, "below_conduction_edge_in_hse06_ev": 3.85, "above_valence_edge_in_r2scan_ev": 1.18}, {"charges": "+1/−1", "above_valence_edge_in_hse06_ev": 2.12, "below_conduction_edge_in_hse06_ev": 3.62, "above_valence_edge_in_r2scan_ev": 1.25}], "vertical_levels": [{"from_charge": "+1", "to_charge": "0", "above_valence_edge_in_hse06_ev": 5.51, "below_conduction_edge_in_hse06_ev": 0.23}, {"from_charge": "0", "to_charge": "+1", "above_valence_edge_in_hse06_ev": -0.2, "below_conduction_edge_in_hse06_ev": 5.94, "notes_on_hse06": ["Here it lies within the valence band."]}, {"from_charge": "0", "to_charge": "−1", "above_valence_edge_in_hse06_ev": 4.04, "below_conduction_edge_in_hse06_ev": 1.7}, {"from_charge": "−1", "to_charge": "0", "above_valence_edge_in_hse06_ev": 0.23, "below_conduction_edge_in_hse06_ev": 5.51}], "u_by_charge_in_hse06_ev": {"0": -0.47}, "states_in_hse06": [{"charge": "+1", "unpaired_electrons": 0, "carriers": "on or beside the defect", "lowest_of_the_charges_tried_at_fermi_levels": "below 2.12 eV", "formation_energy_in_hse06_ev": -0.91, "formation_energy_in_r2scan_ev": -0.28, "correction_included_in_hse06_ev": 0.29, "bonds_of_the_added_Cl": "O at 1.63, Al at 2.42 Å", "new_bonds_between_anions": ["O78–Cl113 at 1.63 Å"], "unpaired_electrons_tried_in_either_method": [0, 2], "starts": {"HSE06": 1, "r²SCAN": 16}, "largest_force_ev_per_angstrom": 0.039, "relaxed_positions_of_atoms_that_moved_over_0.15_angstrom": {"Al2": [2.61, 11.26, 2.9], "Al3": [4.74, 9.59, 4.35], "Al7": [0.29, 10.46, 1.77], "Al19": [0.52, 1.42, 5.66], "O60": [10.11, 1.19, 1.9], "O67": [10.5, 11.32, 6.05], "O69": [5.88, 10.15, 5.54], "O78": [2.07, 0.14, 5.05], "O82": [9.36, 2.24, 5.76], "O83": [1.16, 10.34, 3.4], "O88": [1.45, 1.98, 7.0], "O99": [0.47, 2.01, 4.01], "O107": [4.47, 2.74, 5.58], "Cl113": [3.42, 11.32, 6.37]}}, {"charge": "0", "unpaired_electrons": 1, "carriers": "on or beside the defect", "formation_energy_in_hse06_ev": 1.45, "formation_energy_in_r2scan_ev": 1.03, "bonds_of_the_added_Cl": "Al at 2.31 Å", "atoms_with_most_spin": [{"atom": "O78", "spin": 0.53, "from_the_added_atom_angstrom": 2.2, "bonds": "Al at 1.89, Al at 1.97, Al at 1.98 Å"}, {"atom": "Cl113", "spin": 0.37}], "unpaired_electrons_tried_in_either_method": [1], "starts": {"HSE06": 1, "r²SCAN": 16}, "largest_force_ev_per_angstrom": 0.029, "relaxed_positions_of_atoms_that_moved_over_0.15_angstrom": {"Al7": [0.26, 10.47, 1.75], "Al19": [0.62, 1.32, 5.58], "Al28": [2.61, 1.18, 8.07], "O46": [4.18, 9.09, 8.1], "O60": [10.02, 1.13, 1.91], "O67": [10.49, 11.28, 6.07], "O68": [7.72, 8.29, 3.98], "O69": [5.95, 10.08, 5.5], "O78": [1.95, 0.08, 4.8], "O82": [9.38, 2.22, 5.73], "O88": [1.45, 1.96, 6.96], "O90": [4.3, 1.64, 8.47], "O91": [7.65, 1.87, 1.94], "O95": [1.74, 0.37, 1.16], "O99": [0.45, 2.01, 3.95], "O107": [4.54, 2.88, 5.57], "O110": [6.46, 10.55, 8.93], "Cl113": [3.73, 11.41, 6.49]}}, {"charge": "−1", "unpaired_electrons": 0, "lowest_of_the_charges_tried_at_fermi_levels": "above 2.12 eV", "formation_energy_in_hse06_ev": 3.34, "formation_energy_in_r2scan_ev": 2.21, "correction_included_in_hse06_ev": -0.02, "bonds_of_the_added_Cl": "Al at 2.25 Å", "other_minima": [{"uncorrected_energy_over_this_in_hse06_ev": 0.09, "unpaired_electrons": 0}], "unpaired_electrons_tried_in_either_method": [0], "starts": {"HSE06": 2, "r²SCAN": 12}, "largest_force_ev_per_angstrom": 0.018, "relaxed_positions_of_atoms_that_moved_over_0.15_angstrom": {"O46": [4.21, 8.99, 8.15], "O68": [7.74, 8.28, 3.89], "O69": [6.01, 10.05, 5.45], "O78": [2.02, 0.0, 4.7], "O90": [4.28, 1.8, 8.65], "O107": [4.5, 2.86, 5.57], "Cl113": [4.06, 11.4, 6.8]}}]}